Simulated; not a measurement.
{"formula": "CuSc2B4O10", "space_group": "P2_1/c", "property": "relaxed structure and formation energy", "method": {"name": "r²SCAN+U (U = 3 eV on Cu)", "program": "dft", "known_error": "On oxides, oxysalts and halides of mono- and divalent Cu in our tests, each left out of the fit of its elements' energies, it missed measured formation enthalpies by 0.02 eV per atom on average. Its competing phases and elements may have used one too. Put on one zero, their energies agreed within 0.13 meV per atom in nine of ten, but about one magnetic run in fifty ended in another state."}, "notes": ["A learned potential took the relaxation's first steps, and DFT finished it. No distortion of lower symmetry was looked for, except any that an order of spins or orbitals brings, so the crystal may be unstable against one.", "The hull is built from a list of measured and predicted phases of these elements, in the same method. Most of those were relaxed by a learned potential and then loosely by DFT, which in a few left the potential's cell as it was.", "The energies of the metals with a U, and of O₂, F₂ and Cl₂, each have a shift that is fitted to measured formation enthalpies.", "A label such as B1 counts that element's sites, in the structure's order.", "Our list of phases has no other structure of this formula, so none was compared.", "In our tests on ten oxides and oxychlorides of divalent Cu, the gap in r²SCAN with a U missed measured ones by 0.4 eV on average, and was from 1.0 too narrow to 0.4 too wide.", "r²SCAN+U can choose the wrong magnetic order, or give one to a crystal that really has none."], "caution": "Some of these results are doubtful; see the notes after them.", "values": {"formation_energy_eV_per_atom": -2.866, "energy_above_hull_meV_per_atom": 10, "band_gap_eV": 2.43, "gap_is_direct": false, "least_direct_gap_eV": 2.47, "density_g_per_cm3": 4.16, "volume_Å3_per_atom": 8.38, "magnetic_order": "antiferromagnetic", "kind_of_order_is_decided_in_this_method": false, "net_moment_μB_per_formula_unit": 0.0, "dimensions_of_bonding": 3, "is_polar": false, "nearest_neighbours_Å": {"B–O": 1.43, "Cu–O": 1.92, "Sc–O": 2.04}, "neighbours": {"Cu": "6 O (2 at 1.92, 2 at 2.03 and 2 at 2.30 Å)", "Sc": "8 O (7 at 2.04 to 2.40 and 1 at 2.71 Å)", "B1 and B2": "4 O at 1.43 to 1.53 Å", "O1": "1 B at 1.43 Å, 1 Cu at 1.92 Å (B–O–Cu 118°) and 2 Sc at 2.22 and 2.40 Å", "O2": "1 B at 1.43 Å and 2 Sc at 2.04 and 2.06 Å", "O3": "2 B at 1.51 and 1.53 Å (128° apart), 1 Cu at 2.03 Å and 1 Sc at 2.29 Å", "O4": "2 B at 1.47 and 1.48 Å (118° apart) and 2 Sc at 2.29 and 2.71 Å", "O5": "2 B at 1.48 Å (120° apart), 1 Sc at 2.23 Å and 1 Cu at 2.30 Å"}, "shortest_distances_of_other_pairs_Å": {"Sc–B": 2.89, "Cu–Sc": 3.17, "Sc–Sc": 3.21}, "lowest_mixture_of_other_formulas": [{"formula": "ScBO3", "space_group": "R-3c", "share_of_atoms": 0.588, "formation_energy_eV_per_atom": -3.361, "structure_is_from": "the Materials Project"}, {"formula": "CuB2O4", "space_group": "I-42d", "share_of_atoms": 0.412, "formation_energy_eV_per_atom": -2.182, "structure_is_from": "the Materials Project"}], "energy_above_that_mixture_meV_per_atom": 10}, "structure": {"cell": {"a": 4.451, "b": 7.018, "c": 9.128, "beta": 90.72}, "sites": [["Cu", "2a", 0, 0, 0], ["Sc", "4e", 0.0052, 0.0935, 0.6604], ["B", "4e", 0.4644, 0.2266, 0.4245], ["B", "4e", 0.4694, 0.5959, 0.3308], ["O", "4e", 0.2087, 0.0897, 0.1719], ["O", "4e", 0.2222, 0.1048, 0.4644], ["O", "4e", 0.3205, 0.0939, 0.8604], ["O", "4e", 0.3337, 0.6546, 0.1899], ["O", "4e", 0.3524, 0.7269, 0.4436]], "relaxed_in": "r²SCAN+U (U = 3 eV on Cu)", "before_relaxation": {"source": "a calculated one from the Open Quantum Materials Database", "space_group": "P2_1/c", "cell": {"a": 4.435, "b": 6.999, "c": 9.12, "beta": 90.47}, "sites": [["Cu", "2a", 0, 0, 0], ["Sc", "4e", 0.0035, 0.0958, 0.661], ["B", "4e", 0.4658, 0.2261, 0.424], ["B", "4e", 0.468, 0.5955, 0.3313], ["O", "4e", 0.2085, 0.0902, 0.1721], ["O", "4e", 0.2246, 0.1029, 0.4649], ["O", "4e", 0.3185, 0.0952, 0.8599], ["O", "4e", 0.329, 0.656, 0.1911], ["O", "4e", 0.3492, 0.7257, 0.445]]}}, "notes_on_the_results": {"notes": ["The lowest orders that were compared lie within 1 meV per magnetic atom of each other, so in this method the crystal would order only below about 10 K, if at all, unless other pairs of spins couple more strongly.", "The formation energy is relative to Cu's fitted energy, hcp Sc (ferromagnetic in r²SCAN, unlike the real metal; the moments lower it by about 40 meV per atom), α-rhombohedral B and O₂'s fitted energy.", "The magnetic order is undecided, since the lowest states are too close to rank with confidence.", "The gap depends on the order: in r²SCAN+U and on the same k-points, another state, with a net moment of 1.0 μB per formula unit, has a gap that is 0.07 eV narrower.", "Occupations of the d shells' natural orbitals, out of 1 for each spin, with U = 3 eV on Cu: Cu, majority 1.00 × 3, 0.99 × 2 and minority 1.00 × 3, 0.99, 0.32.", "The electrons with a U may settle in several states, and this is the lowest that a search found in this cell.", "The band gap is indirect, from Γ to the zone-boundary point k = (0.5, 0, −0.5). The least direct gap lies at Γ. Here k is in the reciprocal axes of the conventional cell."]}, "run_times": {"relaxation_and_ground_state": ["The learned potential PET-MAD, first guess at the structure, which DFT may not use (34 atoms): 17 s on 4 vCPUs (AMD EPYC).", "r²SCAN+U single point, 15 runs (spin-polarised): from 8 s (34 atoms, 36 k-points) to 53 s (68 atoms, 18 k-points, light settings) on 16 vCPUs (AMD EPYC), summing to 5.7 min.", "r²SCAN+U single point (34 atoms, 36 k-points, light settings): 15 s on 4 vCPUs (AMD EPYC).", "r²SCAN+U search for the lowest filling of the orbitals, 2 runs (34 atoms, 8 k-points, spin-polarised, light settings): 23 to 58 s each on 4 vCPUs (AMD EPYC).", "r²SCAN+U relaxation (34 atoms, 36 k-points, spin-polarised, 5 steps): 22 s on 16 vCPUs (AMD EPYC).", "r²SCAN+U single point with band energies, 2 runs (34 atoms, 144 k-points, spin-polarised): 40 s (bands at 33 k-points) and 81 s (bands at 141 k-points) on 16 vCPUs (AMD EPYC).", "Together these used 2.3 vCPU-hours."]}}